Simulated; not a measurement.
{"title": "Diffusion of B through TaSi₂, as an interstitial", "series": ["B in silicides, between the sites", "Light impurities in TaSi₂, between the sites"], "method": "Plane-wave PAW DFT in VASP 6.6.1, in a neutral periodic cell of the ideal crystal, of fixed size, with no spin–orbit coupling. The supercells have no spin, though PBEsol tested the guest's main structures for a moment. The learned potentials PET-OMat-S 1.0 and PET-MAD-S 1.6 proposed structures and shaped the optimiser's steps, and give none of the values. r²SCAN relaxed them with quicker settings: a coarse 2×2×2 k-mesh, a smearing of 0.2 eV, a cutoff of 400 eV, and softer PAW datasets, some with fewer semicore shells. Those also gave the guest's force constants, by central differences with the host held still. Its final energies are single points at 500 eV, with the recommended or harder datasets, on a 5×4×4 mesh in the coarse mesh's density (Harris's energy), extrapolated from a smearing of 0.1 eV to none. For those each structure was given any symmetry that it had within 0.1 Å, and stretched to those datasets' lattice, which was relaxed at 800 eV. r²SCAN+rVV10, PBEsol and RPBE gave single points at those structures on the coarse mesh, stretched to each one's own lattice (for r²SCAN+rVV10 only to first order, by the pressure), and take r²SCAN's correction for the mesh and its force constants. Each relaxed its own gases and elements.", "search": "Between them the potentials found 10 forms and tried 47 paths. r²SCAN's runs on those that could matter numbered 14 for single points, 1 for relaxations and 3 for searches for saddles. Each new saddle that converged was followed down to its ends. Twenty random cases were searched again, harder and from another seed but with the same potentials. They gave no path that was over 0.02 eV (1%) lower. The guest may push out a host atom that stays near, but the crystal has no other defect. In a real film, grain boundaries are often much faster than the lattice.", "definitions": "A migration barrier is the highest saddle of the lowest path found on which the guest can travel without end in those directions, over its lowest form. Directions are on the conventional cell's three axes. The diffusivity is a lone interstitial's, from harmonic transition-state theory for each hop found, summed over the crystal's network of them. It counts only the guest's own vibrations, and leaves out the host's, tunnelling, recrossing, expansion, melting and changes of phase. The theory fails where a barrier is under a few kT, and an error of 0.1 eV is 0.75 decades at 400 °C. The activation energy and D₀ are those of the tangent to ln D against 1/kT. The permeability is the interstitials' steady flux times a film's thickness, with 1 bar of each named gas on one side and no guest on the other. It assumes a dilute solution, surfaces in equilibrium with the gases, and that no compound of the guest forms, so under a reactive gas it's only a coefficient, to be scaled down to the guest's real activity. A relaxation volume is the defect's swelling of the crystal at a fixed shape: the rise in the cell's pressure times its volume, over the bulk modulus for an even scaling of the perfect crystal. A free crystal's can differ much where the crystal is anisotropic or its atoms shift under pressure, and a small one even in sign. The strain energy is roughly what the even swelling would release, and hasn't been taken off.", "known_errors": "The main method was set against measurements of B, C, N or O in compounds: 1 of its activation energies was off by 8% (0.17 eV too high). That had too few cases for a verdict. Any other quantity here is unchecked. In tests, a still finer mesh moved barriers by up to 0.04 eV (3%) in eight cases, harder datasets at 600 eV by up to 0.01 eV (1%) in six, and a self-consistent density by as much in five. The fine mesh's own correction can be 0.2 eV (about 10%), so the path that the coarse one chose may not be quite the lowest. The cell's size wasn't tested. Relaxation volumes come from the coarse mesh, and were up to 12% off for five interstitials, and probably about 20% for copper's vacancy, though one doubtful test gave 50%. A hop that seemed to lie well under the highest had only one single point, which can miss its top.", "host": {"name": "TaSi₂", "structure": "CrSi₂ type", "space_group": "P6_222 (180)", "r²SCAN lattice constants, Å": [4.782, 4.781, 6.559], "r²SCAN bulk modulus, under a uniform stretch with no relaxation, GPa": 198, "supercell": "162 sites, about 13 Å or more from their images", "formation energy, eV per atom": {"r²SCAN": -0.45, "r²SCAN+rVV10": -0.48, "PBEsol": -0.58, "RPBE": -0.45}, "r²SCAN mean Bader charges, e": {"Ta": 0.93, "Si": -0.47}}, "traps": "In r²SCAN, the Si vacancy binds this guest by 2.13 eV. In r²SCAN, the Ta vacancy binds this guest by 0.70 eV. With vacancies in equilibrium, r²SCAN has at most about 10^-3 of the guests as interstitials at 400 °C. So a measured diffusivity would be that much lower, unless the guest moves faster with vacancies, which wasn't calculated. Such traps lower the effective diffusivity, but not the steady permeation by interstitials.", "values": {"migration barrier within the (0 0 1) plane, eV": {"static": {"r²SCAN": 2.05, "r²SCAN+rVV10": 2.06, "PBEsol": 1.99, "RPBE": 1.82}, "with zero-point energies": {"r²SCAN": 2.01, "r²SCAN+rVV10": 2.03, "PBEsol": 1.96, "RPBE": 1.79}}, "migration barrier in all three dimensions, eV": {"static": {"r²SCAN": 2.18, "r²SCAN+rVV10": 2.2, "PBEsol": 2.13, "RPBE": 1.93}, "with zero-point energies": {"r²SCAN": 2.16, "r²SCAN+rVV10": 2.18, "PBEsol": 2.11, "RPBE": 1.91}}, "agreement": "r²SCAN, r²SCAN+rVV10, PBEsol and RPBE put the lowest static barrier from 1.82 to 2.06 eV, a spread of 12% of r²SCAN's value.", "directions": "At its barrier, travel within the (0 0 1) plane is by separate channels or layers that run different ways, and one guest keeps to one of them. They meet 2.17 eV over the lowest form, in r²SCAN with the quicker settings.", "diffusivity in the fastest direction": {"direction, in r²SCAN at 400 °C": "within the (0 0 1) plane", "log₁₀ D, with D in m²/s": {"100 °C": {"r²SCAN": -33.3, "r²SCAN+rVV10": -33.5, "PBEsol": -32.6, "RPBE": -30.2}, "400 °C": {"r²SCAN": -21.0, "r²SCAN+rVV10": -21.1, "PBEsol": -20.6, "RPBE": -19.3}, "800 °C": {"r²SCAN": -15.3, "r²SCAN+rVV10": -15.3, "PBEsol": -15.0, "RPBE": -14.2}}, "activation energy at 400 °C, eV": {"r²SCAN": 2.05, "r²SCAN+rVV10": 2.06, "PBEsol": 1.99, "RPBE": 1.82}, "log₁₀ D₀ at 400 °C, with D₀ in m²/s": {"r²SCAN": -5.7, "r²SCAN+rVV10": -5.7, "PBEsol": -5.7, "RPBE": -5.6}}, "diffusivity in the slowest direction": {"direction, in r²SCAN at 400 °C": "along [0 0 1]", "log₁₀ D, with D in m²/s": {"100 °C": {"r²SCAN": -35.4, "r²SCAN+rVV10": -35.6, "PBEsol": -34.6, "RPBE": -31.9}, "400 °C": {"r²SCAN": -22.2, "r²SCAN+rVV10": -22.3, "PBEsol": -21.8, "RPBE": -20.3}, "800 °C": {"r²SCAN": -16.1, "r²SCAN+rVV10": -16.2, "PBEsol": -15.9, "RPBE": -14.9}}, "activation energy at 400 °C, eV": {"r²SCAN": 2.18, "r²SCAN+rVV10": 2.2, "PBEsol": 2.13, "RPBE": 1.93}, "log₁₀ D₀ at 400 °C, with D₀ in m²/s": {"r²SCAN": -5.8, "r²SCAN+rVV10": -5.8, "PBEsol": -5.8, "RPBE": -5.8}}, "log₁₀ of the permeability in the fastest direction, in atoms m⁻¹ s⁻¹": {"under B₂H₆ and H₂": {"100 °C": {"r²SCAN": -20.4, "r²SCAN+rVV10": -19.3, "PBEsol": -18.6, "RPBE": -17.7}, "400 °C": {"r²SCAN": 1.1, "r²SCAN+rVV10": 1.7, "PBEsol": 2.1, "RPBE": 2.5}, "800 °C": {"r²SCAN": 11.2, "r²SCAN+rVV10": 11.5, "PBEsol": 11.8, "RPBE": 12.1}}}}, "the lowest form, in r²SCAN": {"form": "The guest lies 1.71 Å from the nearest site, which is one of Si.", "guest's nearest atoms' distances, Å": {"Si": [2.01, 2.01, 2.01, 2.01], "Ta": [2.61, 2.61, 2.61, 2.61]}, "guest's Bader charge, e": -2.18, "guest's Bader volume, Å³": 12.8, "quanta of the guest's vibrations, meV": [63, 76, 84], "relaxation volume, Å³": 5.8, "strain energy of the fixed cell, eV": 0.01, "atoms around the guest (x y z from it, Å)": "Si 1.41 0.65 -1.27; Si -0.14 1.55 1.27; Si 0.14 -1.55 1.27; Si -1.41 -0.65 -1.27; Ta 2.36 -0.02 1.10; Ta -2.36 0.02 1.10; Ta -1.20 2.04 -1.10; Ta 1.20 -2.04 -1.10"}, "the highest saddle for travel within the (0 0 1) plane, in r²SCAN": {"on a hop in which": "the guest moves 2.39 Å", "form": "The guest lies 0.84 Å from the nearest site, which is one of Si. Site with no atom of its own within 0.7 Å: Si (0.8 Å from the guest). An atom of Si (1.9 Å from the guest) lies off the sites, or shares one.", "guest's nearest atoms' distances, Å": {"Si": [1.86, 1.97], "Ta": [2.2]}, "guest's Bader charge, e": -1.57, "guest's Bader volume, Å³": 11.7, "quanta of the guest's vibrations across the path, meV": [53, 109], "relaxation volume, Å³": 9.1, "strain energy of the fixed cell, eV": 0.02, "atoms around the guest (x y z from it, Å)": "Si 1.29 -0.84 -1.05; Si -0.76 0.32 1.79; Ta -1.89 1.01 -0.51; Si -1.75 -1.71 -0.51; Ta 1.69 -1.02 1.56; Si 0.63 2.42 -0.50; Ta 0.55 0.97 -2.67; Si -0.65 -2.40 1.64; Si 1.75 1.76 1.66; Ta 3.03 1.03 -0.54; Si -1.79 -0.40 -2.71; Ta 0.54 -3.21 -0.56; Si 0.42 -1.86 -2.89"}, "the highest saddle for travel in all three dimensions, in r²SCAN": {"on a hop in which": "the guest moves 3.24 Å", "form": "The guest lies 1.17 Å from the nearest site, which is one of Si.", "guest's nearest atoms' distances, Å": {"Si": [1.81], "Ta": [1.99]}, "guest's Bader charge, e": -1.42, "guest's Bader volume, Å³": 10.8, "quanta of the guest's vibrations across the path, meV": [51, 131], "relaxation volume, Å³": 10.5, "strain energy of the fixed cell, eV": 0.03, "atoms around the guest (x y z from it, Å)": "Si 1.57 -0.91 0.00; Ta -1.73 1.00 0.00; Ta -0.22 -1.19 -2.09; Ta 0.92 0.78 2.09; Si 0.84 2.27 -0.02; Si -1.54 -1.87 0.02; Si -1.55 -0.56 2.19; Si -0.29 1.62 -2.19; Si 2.23 0.12 -2.22; Si 1.01 -1.99 2.22; Si -2.68 0.07 -2.21; Si -1.40 2.29 2.21"}, "path": {"about": "These hops can be repeated without end, with any steps between forms that differ by under 0.35 Å, which are taken to have no barrier and aren't listed. Energies here are r²SCAN's with the quicker settings, which can be 0.1 eV or more off, over form A, which is the lowest. A form with no energy wasn't fully relaxed in DFT, and its shape may be a learned potential's.", "forms": {"A": {"energy, eV": 0.0, "form": "The guest lies 1.71 Å from the nearest site, which is one of Si.", "guest's nearest atoms' distances, Å": {"Si": [2.01, 2.01, 2.01, 2.01], "Ta": [2.61, 2.61, 2.61, 2.61]}}, "B": {"energy, eV": null, "form": "The guest lies 1.79 Å from the nearest site, which is one of Si.", "guest's nearest atoms' distances, Å": {"Si": [2.03, 2.03, 2.03, 2.03], "Ta": [2.54, 2.54, 2.54, 2.55]}}}, "hops": [{"from": "A", "to": "B", "in which": "the guest moves 2.39 Å", "top, eV": 2.04}, {"from": "B", "to": "A", "in which": "the guest moves 2.39 Å", "top, eV": 2.04}]}, "run_times": ["a perfect crystal, relaxed in r²SCAN in VASP, 5 runs (1 to 12 atoms): 60 to 698 s each on 32 vCPUs (AMD EPYC, Intel Xeon).", "a perfect crystal, relaxed in PBEsol in VASP, 4 runs (1 to 12 atoms): 35 to 310 s each on 32 vCPUs (AMD EPYC, Intel Xeon).", "a perfect crystal, relaxed in RPBE in VASP, 4 runs (1 to 12 atoms): 33 to 345 s each on 32 vCPUs (AMD EPYC, Intel Xeon).", "a perfect crystal, relaxed in r²SCAN+rVV10 in VASP, 4 runs (1 to 12 atoms): 73 to 400 s each on 32 vCPUs (AMD EPYC, Intel Xeon).", "a reference gas, relaxed in r²SCAN in VASP, with its vibrations, 2 runs (2 to 8 atoms): 197 to 926 s each on 16 vCPUs (AMD EPYC).", "a reference gas, relaxed in PBEsol in VASP, with its vibrations, 2 runs (2 to 8 atoms): 195 to 347 s each on 16 vCPUs (AMD EPYC).", "a reference gas, relaxed in RPBE in VASP, with its vibrations, 2 runs (2 to 8 atoms): 90 to 338 s each on 16 vCPUs (AMD EPYC).", "a reference gas, relaxed in r²SCAN+rVV10 in VASP, with its vibrations, 2 runs (2 to 8 atoms): 550 to 2,376 s each on 16 vCPUs (AMD EPYC).", "single points in r²SCAN and r²SCAN+rVV10 in VASP, with Bader charges by critic2, and r²SCAN's levels on the fine mesh, 4 runs (162 to 163 atoms): 3,279 to 10,269 s each on 32 vCPUs (AMD EPYC).", "a PBEsol single point in VASP, on the coarse mesh, 4 runs (162 to 163 atoms): 880 to 1,200 s each on 16 vCPUs (AMD EPYC, Intel Xeon).", "a RPBE single point in VASP, on the coarse mesh, 4 runs (162 to 163 atoms): 974 to 1,384 s each on 16 vCPUs (AMD EPYC).", "a search for forms and paths with the learned potential PET-OMat-S 1.0, which only proposes structures (163 atoms): 447 s on 8 vCPUs (Intel Xeon).", "a search for forms and paths with the learned potential PET-MAD-S 1.6, which only proposes structures (163 atoms): 753 s on 8 vCPUs (Intel Xeon).", "the choice of the next runs, with any further paths from the learned potential PET-OMat-S 1.0, 4 runs: 2 s each on 4 vCPUs (AMD EPYC).", "a r²SCAN single point in VASP, to screen a proposed structure, 14 runs (163 atoms): 740 to 1,607 s each on 16 vCPUs (AMD EPYC, Intel Xeon).", "a r²SCAN relaxation in VASP, with the guest's force constants (163 atoms): 3,960 s on 32 vCPUs (AMD EPYC).", "a r²SCAN search for a saddle in VASP, with the guest's force constants and a descent to its ends, 3 runs (163 atoms): 5,294 to 13,629 s each on 32 vCPUs (AMD EPYC).", "PBEsol single points in VASP, with and without spin, 2 runs (163 atoms): 2,257 to 2,453 s each on 16 vCPUs (AMD EPYC)."]}